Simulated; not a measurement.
{"formula": "Zr2CoNi9", "space_group": "P4/mmm", "property": "relaxed structure and formation energy", "method": {"name": "r²SCAN", "program": "dft", "known_error": "On magnetic metals in our tests, it missed measured formation enthalpies by 0.08 eV per atom and volumes by 2% on average. Its competing phases and elements may have used any of our builds. Put on one zero, their energies agreed within 0.13 meV per atom in nine of ten, but about one magnetic run in fifty ended in another state."}, "notes": ["A learned potential took the relaxation's first steps, and DFT finished it. No distortion of lower symmetry was looked for, except any that an order of spins or orbitals brings, so the crystal may be unstable against one.", "The hull is built from a list of measured and predicted phases of these elements, in the same method. Most of those were relaxed by a learned potential and then loosely by DFT, which in a few left the potential's cell as it was.", "In our tests the cohesive energies of 22 transition metals missed by 0.4 eV per atom on average, and a compound carries its elements' errors in proportion.", "The states at the Fermi level are averaged over about 0.1 eV.", "A label such as Ni1 counts that element's sites, in the structure's order.", "The formation energy is relative to ω-Zr (lower in r²SCAN than its usual form), ferromagnetic fcc Co (lower in r²SCAN than its usual form) and ferromagnetic fcc Ni.", "Our list of phases has no other structure of this formula, so none was compared.", "r²SCAN puts the magnetic metals Cr, Fe and Co too low in energy beside many of their compounds, so one that has been made can seem unstable, most of all where that element is among its competing phases. In our tests, the formation energies of CoSb, Co₂P, Zr₂Co, HfCo₂, FeGe, FeSi and Cr₃Si lay about 0.1 to 0.2 eV per atom above measured ones, but those of Pt's alloys with Cr or Fe (CrPt₃, FePt, FePt₃ and Fe₃Pt) lay about as far below.", "r²SCAN can give a metal moments that are too large, or that the real one lacks, and can choose the wrong order."], "caution": "Some of these results are doubtful; see the notes after them.", "structure": {"cell": {"a": 3.667, "c": 10.822}, "sites": [["Zr", "2g", 0, 0, 0.3247], ["Co", "1a", 0, 0, 0], ["Ni", "1c", 0.5, 0.5, 0], ["Ni", "2e", 0, 0.5, 0.5], ["Ni", "2h", 0.5, 0.5, 0.3276], ["Ni", "4i", 0, 0.5, 0.1512]], "relaxed_in": "r²SCAN", "before_relaxation": {"source": "a calculated one from the Alexandria database", "space_group": "P4/mmm", "cell": {"a": 3.699, "c": 10.969}, "sites": [["Zr", "2g", 0, 0, 0.3249], ["Co", "1a", 0, 0, 0], ["Ni", "1c", 0.5, 0.5, 0], ["Ni", "2e", 0, 0.5, 0.5], ["Ni", "2h", 0.5, 0.5, 0.3282], ["Ni", "4i", 0, 0.5, 0.1512]]}}, "values": {"formation_energy_eV_per_atom": -0.235, "energy_above_hull_meV_per_atom": 71, "cohesive_energy_eV_per_atom": 5.07, "band_gap_eV": 0.0, "states_at_fermi_level_per_eV_per_atom": 0.74, "unenhanced_sommerfeld_coefficient_mJ_per_K2_per_mol_of_atoms": 1.75, "density_g_per_cm3": 8.78, "volume_Å3_per_atom": 12.13, "magnetic_order": "ferromagnetic", "kind_of_order_is_decided_in_this_method": false, "net_moment_μB_per_formula_unit": 4.31, "dimensions_of_bonding": 3, "is_polar": false, "nearest_neighbours_Å": {"Co–Ni": 2.46, "Ni–Ni": 2.46, "Zr–Ni": 2.59}, "neighbours": {"Zr": "12 Ni (4 at 2.59, 4 at 2.62 and 4 at 2.64 Å) [cuboctahedron]", "Co": "12 Ni (8 at 2.46 and 4 at 2.59 Å) [cuboctahedron]", "Ni1": "8 Ni at 2.46 Å and 4 Co at 2.59 Å [cuboctahedron]", "Ni2": "8 Ni (4 at 2.59 and 4 at 2.62 Å) and 4 Zr at 2.64 Å [cuboctahedron]", "Ni3": "4 Zr at 2.59 Å and 8 Ni (4 at 2.62 and 4 at 2.65 Å) [cuboctahedron]", "Ni4": "2 Co at 2.46 Å, 8 Ni (2 at 2.46, 4 at 2.59 and 2 at 2.65 Å) and 2 Zr at 2.62 Å [cuboctahedron]"}, "shortest_distances_of_other_pairs_Å": {"Zr–Co": 3.51, "Zr–Zr": 3.67, "Co–Co": 3.67}, "lowest_mixture_of_other_formulas": [{"formula": "Zr2Ni7", "space_group": "C2/m", "share_of_atoms": 0.75, "formation_energy_eV_per_atom": -0.402, "structure_is_from": "the Materials Project"}, {"formula": "CoNi", "space_group": "Pmma", "share_of_atoms": 0.143, "formation_energy_eV_per_atom": -0.024, "structure_is_from": "our own calculations"}, {"formula": "CoNi8", "space_group": "I4/mmm", "share_of_atoms": 0.107, "formation_energy_eV_per_atom": -0.007, "structure_is_from": "Alexandria"}], "energy_above_that_mixture_meV_per_atom": 71}, "notes_on_the_results": {"notes": ["The magnetic order is undecided, since the lowest states are too close to rank with confidence."]}, "run_times": {"relaxation_and_ground_state": ["The learned potential PET-OMat, first guess at the structure, which DFT may not use (12 atoms): 14 s on 4 vCPUs (AMD EPYC).", "r²SCAN single point, 6 runs (12 atoms): from 9 s (324 k-points, light settings) to 37 s (400 k-points, spin-polarised, light settings) on 4 vCPUs, summing to 2.1 min.", "r²SCAN single point, 9 runs (spin-polarised): from 18 s (12 atoms, 588 k-points) to 95 s (48 atoms, 96 k-points, light settings) on 16 vCPUs (Intel Xeon), summing to 6.3 min.", "r²SCAN relaxation (12 atoms, 256 k-points, spin-polarised, 4 steps): 21 s on 16 vCPUs (Intel Xeon).", "r²SCAN single point with band energies (12 atoms, 784 k-points, bands at 156 k-points, spin-polarised): 31 s on 16 vCPUs (Intel Xeon).", "Together these used 2.1 vCPU-hours."]}}